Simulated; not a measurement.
{"formula": "TaCoP", "space_group": "P2_1/m", "property": "relaxed structure and formation energy", "method": {"name": "r²SCAN", "program": "dft", "known_error": "On magnetic metals in our tests, it missed measured formation enthalpies by 0.08 eV per atom and volumes by 2% on average. Its competing phases and elements may have used any of our builds. Put on one zero, their energies agreed within 0.13 meV per atom in nine of ten, but about one magnetic run in fifty ended in another state."}, "notes": ["A learned potential took the relaxation's first steps, and DFT finished it. No distortion of lower symmetry was looked for, except any that an order of spins or orbitals brings, so the crystal may be unstable against one.", "The values with spin–orbit coupling rest on a further run, with no atom moved and the spins started along c. All the others leave it out.", "The hull is built from a list of measured and predicted phases of these elements, in the same method. Most of those were relaxed by a learned potential and then loosely by DFT, which in a few left the potential's cell as it was.", "In our tests the cohesive energies of 22 transition metals missed by 0.4 eV per atom on average, and a compound carries its elements' errors in proportion.", "The states at the Fermi level are averaged over about 0.1 eV.", "A label such as Ta1 counts that element's sites, in the structure's order.", "The formation energy is relative to bcc Ta, ferromagnetic fcc Co (lower in r²SCAN than its usual form) and black P (measured enthalpies usually start from red P or else from white P, which lies higher).", "r²SCAN puts the magnetic metals Cr, Fe and Co too low in energy beside many of their compounds, so one that has been made can seem unstable, most of all where that element is among its competing phases. In our tests, the formation energies of CoSb, Co₂P, Zr₂Co, HfCo₂, FeGe, FeSi and Cr₃Si lay about 0.1 to 0.2 eV per atom above measured ones, but those of Pt's alloys with Cr or Fe (CrPt₃, FePt, FePt₃ and Fe₃Pt) lay about as far below."], "caution": "Some of these results are doubtful; see the notes after them.", "structure": {"cell": {"a": 6.041, "b": 3.59, "c": 10.394, "beta": 90.39}, "sites": [["Ta", "2e", 0.026, 0.25, 0.1155], ["Ta", "2e", 0.1482, 0.25, 0.4225], ["Ta", "2e", 0.5274, 0.25, 0.2116], ["Co", "2e", 0.1339, 0.25, 0.704], ["Co", "2e", 0.5126, 0.25, 0.5872], ["Co", "2e", 0.6461, 0.25, 0.9562], ["P", "2e", 0.275, 0.25, 0.9183], ["P", "2e", 0.7264, 0.25, 0.4129], ["P", "2e", 0.7717, 0.25, 0.7484]], "relaxed_in": "r²SCAN", "before_relaxation": {"source": "a calculated one from the Alexandria database", "space_group": "P2_1/m", "cell": {"a": 6.085, "b": 3.619, "c": 10.466, "beta": 90.4}, "sites": [["Ta", "2e", 0.0261, 0.25, 0.1158], ["Ta", "2e", 0.1488, 0.25, 0.4218], ["Ta", "2e", 0.5286, 0.25, 0.2119], ["Co", "2e", 0.1331, 0.25, 0.7039], ["Co", "2e", 0.5124, 0.25, 0.5877], ["Co", "2e", 0.6473, 0.25, 0.9556], ["P", "2e", 0.2741, 0.25, 0.9183], ["P", "2e", 0.728, 0.25, 0.4136], ["P", "2e", 0.7709, 0.25, 0.7486]]}}, "values": {"formation_energy_eV_per_atom": -0.76, "energy_above_hull_meV_per_atom": 40, "cohesive_energy_eV_per_atom": 6.12, "band_gap_eV": 0.0, "states_at_fermi_level_per_eV_per_atom": 0.61, "unenhanced_sommerfeld_coefficient_mJ_per_K2_per_mol_of_atoms": 1.43, "density_g_per_cm3": 11.97, "volume_Å3_per_atom": 12.52, "magnetic_order": "ferromagnetic", "kind_of_order_is_decided_in_this_method": false, "net_moment_μB_per_formula_unit": 0.12, "formation_energy_with_spin_orbit_eV_per_atom": -0.758, "band_gap_with_spin_orbit_eV": 0.0, "states_at_fermi_level_with_spin_orbit_per_eV_per_atom": 0.62, "dimensions_of_bonding": 3, "is_polar": false, "nearest_neighbours_Å": {"Co–P": 2.23, "Ta–P": 2.41}, "neighbours": {"Ta1": "5 P (1 at 2.55, 2 at 2.58 and 2 at 2.59 Å), 5 Co (2 at 2.77, 2 at 2.78 and 1 at 2.82 Å) and 5 Ta (2 at 3.01, 2 at 3.18 and 1 at 3.27 Å)", "Ta2": "5 P (1 at 2.55, 2 at 2.57 and 2 at 2.59 Å), 6 Co at 2.73 to 2.93 Å and 4 Ta (2 at 3.01, 1 at 3.18 and 1 at 3.27 Å) [1 more P at 3.49 Å]", "Ta3": "5 P (1 at 2.41, 2 at 2.55 and 2 at 2.58 Å), 7 Co at 2.71 to 2.86 Å and 3 Ta at 3.18 Å [1 more P at 3.40 Å]", "Co1": "4 P (1 at 2.24, 2 at 2.33 and 1 at 2.38 Å), 1 Co at 2.60 Å and 7 Ta at 2.77 to 2.93 Å [CoP₄ tetrahedron, angles 99 to 118°]", "Co2": "4 P (1 at 2.23, 1 at 2.29 and 2 at 2.30 Å), 3 Co (2 at 2.55 and 1 at 2.60 Å) and 5 Ta (2 at 2.73, 2 at 2.77 and 1 at 2.78 Å) [CoP₄ tetrahedron, angles 101 to 115°]", "Co3": "4 P (3 at 2.27 and 1 at 2.29 Å), 2 Co at 2.68 Å and 6 Ta at 2.71 to 2.82 Å [CoP₄ tetrahedron, angles 100 to 118°]", "P1": "4 Co (3 at 2.27 and 1 at 2.38 Å) and 5 Ta (3 at 2.55 and 2 at 2.58 Å)", "P2": "5 Co (1 at 2.23, 2 at 2.30 and 2 at 2.33 Å) and 4 Ta (1 at 2.41, 1 at 2.55 and 2 at 2.59 Å)", "P3": "3 Co (1 at 2.24 and 2 at 2.29 Å) and 6 Ta (2 at 2.57, 2 at 2.58 and 2 at 2.59 Å) [PCo₃Ta₆ tricapped trigonal prism]"}, "lowest_mixture_of_other_formulas": [{"formula": "Ta5Co4P4", "space_group": "I4/m", "share_of_atoms": 0.677, "formation_energy_eV_per_atom": -0.748, "structure_is_by_analogy": true}, {"formula": "Ta2Co12P7", "space_group": "P-6", "share_of_atoms": 0.219, "formation_energy_eV_per_atom": -0.558, "structure_is_by_analogy": true}, {"formula": "TaP", "space_group": "I4_1md", "share_of_atoms": 0.104, "formation_energy_eV_per_atom": -1.028, "structure_is_from": "the Materials Project"}], "energy_above_that_mixture_meV_per_atom": -24}, "notes_on_the_results": {"notes": ["Another state ties with parallel spins, which are shown by convention.", "Through its 5 P, Ta1 shares edges with 7 Ta and 5 Co, and corners with 8 Ta (Ta–P–Ta 135 to 140°) and 8 Co. Through its 5 P, Ta2 shares edges with 6 Ta and 6 Co, and corners with 7 Ta (Ta–P–Ta 122 to 140°) and 9 Co. Through its 5 P, Ta3 shares edges with 5 Ta and 7 Co, and corners with 11 Ta (Ta–P–Ta 122 to 139°) and 5 Co. Through its 4 P, Co1 shares edges with 7 Ta and 1 Co, and corners with 5 Ta and 11 Co (Co–P–Co 101 to 146°). Through its 4 P, Co2 shares edges with 5 Ta and 3 Co, and corners with 8 Ta and 8 Co (Co–P–Co 102 to 146°). Through its 4 P, Co3 shares edges with 6 Ta and 2 Co, and corners with 9 Ta and 7 Co (Co–P–Co 105 to 128°).", "The crystal lies 40 meV per atom above another structure of this formula, one from the Materials Project in space group Pnma. That structure has a formation energy of −0.799 eV per atom and 12.5 Å³ per atom, and is listed with 12 atoms in its primitive cell. On its own mesh of k-points, that structure's gap is zero in r²SCAN (a full calculation may find another magnetic order, and a gap that differs by about 1 eV). The Materials Project or the COD lists a sample in that space group.", "The magnetic order is undecided, since the lowest states are too close to rank with confidence. DFT often gives a metal weak moments that the real one lacks, so this one's may not be real."]}, "run_times": {"relaxation_and_ground_state": ["The learned potential PET-OMat, first guess at the structure, which DFT may not use (18 atoms): 8 s on 4 vCPUs (AMD EPYC).", "r²SCAN single point (18 atoms, 48 k-points, spin-polarised): 37 s on 4 vCPUs (Intel Xeon).", "r²SCAN single point, 13 runs: from 14 s (18 atoms, 192 k-points, light settings) to 2.0 min (36 atoms, 196 k-points, spin-polarised) on 16 vCPUs (Intel Xeon), summing to 13 min.", "r²SCAN relaxation (18 atoms, 160 k-points, spin-polarised, 6 steps): 62 s on 16 vCPUs (Intel Xeon).", "r²SCAN single point (36 atoms, 96 k-points, spin-polarised, light settings): 2.7 min on 32 vCPUs (AMD EPYC).", "r²SCAN single point (36 atoms, 96 k-points, spin-polarised, light settings): 7.0 min on 16 vCPUs (Intel Xeon).", "r²SCAN single point with band energies (18 atoms, 392 k-points, bands at 291 k-points, spin-polarised): 90 s on 16 vCPUs (Intel Xeon).", "r²SCAN single point with density of states (18 atoms, 80 k-points, 640-point k-mesh for the density of states, spin-polarised): 59 s on 16 vCPUs (Intel Xeon).", "r²SCAN+SOC single point with density of states (18 atoms, 80 k-points, 640-point k-mesh for the density of states): 2.3 min on 16 vCPUs (Intel Xeon).", "Together these used 8.4 vCPU-hours."]}}